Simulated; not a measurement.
{"formula": "Sr5Mg19Si12", "space_group": "P-62m", "property": "electric field gradients and quadrupole couplings", "method": {"name": "r²SCAN", "program": "dft", "known_error": "In our tests on 74 crystals, 83 quadrupole couplings of various elements lay typically 10% from the measured ones, and within 25% four times in five, though small ones can be far off."}, "notes": ["The gradients are for atoms at rest. Vzz is the tensor's principal value of largest size. A coupling is the size of eQVzz/h, for the isotope's tabulated quadrupole moment Q (Stone, IAEA, INDC(NDS)-0833, 2021). A site's number counts its element's sites in the structure's order."], "caution": "The crystal's structure or ground state is in some doubt; see the notes after the results.", "structure": {"cell": {"a": 14.508, "c": 4.379}, "sites": [["Sr", "2c", "1/3", "2/3", 0], ["Sr", "3g", 0.1858, 0, 0.5], ["Mg", "1a", 0, 0, 0], ["Mg", "3f", 0.5546, 0, 0], ["Mg", "3g", 0.7177, 0, 0.5], ["Mg", "6j", 0.1753, 0.8002, 0], ["Mg", "6k", 0.1243, 0.4817, 0.5], ["Si", "3f", 0.365, 0, 0], ["Si", "3f", 0.8246, 0, 0], ["Si", "6k", 0.1678, 0.6858, 0.5]], "relaxed_in": "r²SCAN", "starting_structure": "a calculated one from the Open Quantum Materials Database"}, "values": {"sites": {"Sr1": {"Vzz_1e21_V_per_m2": -3.51, "asymmetry": 0.0, "isotope": "87Sr", "quadrupole_coupling_size_MHz": 25.9, "highest_NQR_line_MHz": 4.32}, "Sr2": {"Vzz_1e21_V_per_m2": -2.74, "asymmetry": 0.14, "isotope": "87Sr", "quadrupole_coupling_size_MHz": 20.2, "highest_NQR_line_MHz": 3.36}, "Mg1": {"Vzz_1e21_V_per_m2": 3.86, "asymmetry": 0.0, "Vzz_axis": "along c", "isotope": "25Mg", "quadrupole_coupling_size_MHz": 18.6, "highest_NQR_line_MHz": 5.57}, "Mg2": {"Vzz_1e21_V_per_m2": -0.69, "asymmetry": 0.09, "Vzz_axis": "at right angles to c (towards a neighbouring Si)", "isotope": "25Mg", "quadrupole_coupling_size_MHz": 3.33, "highest_NQR_line_MHz": 0.998}, "Mg3": {"Vzz_1e21_V_per_m2": -0.01}, "Mg4": {"Vzz_1e21_V_per_m2": 0.41, "asymmetry": 0.1, "Vzz_axis": "at right angles to c (towards a neighbouring Si)", "isotope": "25Mg", "quadrupole_coupling_size_MHz": 1.98, "highest_NQR_line_MHz": 0.594}, "Mg5": {"Vzz_1e21_V_per_m2": 0.6, "asymmetry": 0.29, "Vzz_axis": "along c", "isotope": "25Mg", "quadrupole_coupling_size_MHz": 2.89, "highest_NQR_line_MHz": 0.853}, "Si1": {"Vzz_1e21_V_per_m2": 0.87, "asymmetry": 0.03}, "Si2": {"Vzz_1e21_V_per_m2": -0.5, "asymmetry": 0.16}, "Si3": {"Vzz_1e21_V_per_m2": -1.24, "asymmetry": 0.77}}}, "ground_state": {"method": "r²SCAN", "program": "dft", "energy_above_hull_meV_per_atom": 0, "magnetic_order": "none"}, "notes_on_the_results": {"notes": ["At Sr1, Sr2, Si1, Si2 and Si3, a coarser mesh of k-points may change the gradient by up to a quarter, or by 0.04 × 10²¹ V/m² where it is small.", "At Mg3 the asymmetry comes out as 0.37, with Vzz at right angles to c, and 25Mg's coupling and highest NQR line as 0.05 and 0.015 MHz. Only Vzz is given as a value, and it shows only that the gradient is near zero, since in a metal so small a one may be mostly the k-mesh's noise.", "The remaining notes are on the crystal's structure and ground state.", "The ground state's bands, in r²SCAN, touch or overlap only slightly, and that functional can close a real gap."]}, "run_times": {"this_property": ["r²SCAN single point with electric field gradients, 2 runs (36 atoms): 22 s (192 k-points) and 23 s (90 k-points) on 16 vCPUs (AMD EPYC)."]}}